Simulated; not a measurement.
{"formula": "Sr2ThS4", "space_group": "Pbam", "property": "effective masses", "method": {"name": "r²SCAN+rVV10 without spin–orbit coupling or phonons, as the bare bands' conductivity masses, averaged over each edge's carriers at 300 K", "program": "The DFT code and BoltzTraP2 26.3.1", "known_error": "We have no test on the bands of thorium, whose masses depend strongly on the functional."}, "notes": ["A carrier's mass is the harmonic mean over directions.", "The distance to the next band is the least at one k-point, among the states within 0.1 eV of the edge.", "In reality an actinide's 5f bands are much changed by spin–orbit coupling and by correlation, which are left out, so the figures for any edge that is made of them are only a rough guide.", "Coordinates of k are in the reciprocal axes of the conventional cell.", "The remaining notes are on the crystal's structure and ground state.", "The gap in r²SCAN+rVV10 is typically 20 to 30% too narrow, by our tests."], "values": {"electron_mass_mₑ": 0.86, "electron_masses_by_direction_mₑ": {"along c": 0.63, "along a": 0.88, "along b": 1.3}, "electron_density_of_states_mass_mₑ": 0.85, "effective_density_of_conduction_states_at_300_K_per_cm3": 2e+19, "conduction_bottom_at": "Γ", "distance_to_the_next_conduction_band_eV": 0.17, "hole_mass_mₑ": 2.1, "hole_masses_by_direction_mₑ": {"along b": 1.4, "along a": 2.4, "along c": 3.1}, "hole_density_of_states_mass_mₑ": 2.8, "effective_density_of_valence_states_at_300_K_per_cm3": 1.2e+20, "valence_top_at": "zone-boundary point k = (0, 0, 0.5)", "distance_to_the_next_valence_band_eV": 0.0}, "structure": {"cell": {"a": 7.37, "b": 12.213, "c": 4.275}, "sites": [["Sr", "4g", 0.0821, 0.3162, 0], ["Th", "2b", 0, 0, 0.5], ["S", "4g", 0.2378, 0.046, 0], ["S", "4h", 0.1383, 0.7918, 0.5]], "relaxed_in": "r²SCAN+rVV10", "starting_structure": "a calculated one from the Alexandria database"}, "ground_state": {"method": "r²SCAN+rVV10", "program": "dft", "energy_above_hull_meV_per_atom": 37, "magnetic_order": "none"}, "run_times": {"this_property": ["r²SCAN+rVV10 single point with band energies, 6 runs (14 atoms, 30 k-points): from 9 s (bands at 125 k-points) to 29 s (bands at 320 k-points) on 16 vCPUs, summing to 1.9 min.", "BoltzTraP2, band interpolation and Boltzmann transport (14 atoms, 6 bands, 585 irreducible k-points): 11 s on 4 vCPUs (AMD EPYC).", "Together these used 32 vCPU-minutes."]}}